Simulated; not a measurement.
{"formula": "BaY2Se4", "space_group": "Cmcm", "property": "band gap under pressure", "method": {"name": "r²SCAN+rVV10, from cells of slightly less and more volume with the shape and atoms relaxed, at 0 K", "program": "dft", "known_error": "In our tests of r²SCAN on nine mostly stiff crystals without moments, the gap's dE/d ln V was on average 1.0 eV from the measured one and its dE/dP 7 meV per GPa, though a soft crystal's error per GPa can be many times that."}, "notes": ["The remaining notes are on the crystal's structure and ground state.", "The gap in r²SCAN+rVV10 is typically 20 to 30% too narrow, by our tests."], "caution": "The crystal's structure or ground state is in some doubt; see the notes after the results.", "structure": {"cell": {"a": 4.185, "b": 13.632, "c": 14.139}, "sites": [["Ba", "4c", 0, 0.1102, 0.25], ["Y", "8f", 0, 0.3651, 0.0666], ["Se", "4a", 0, 0, 0], ["Se", "4c", 0, 0.4352, 0.25], ["Se", "8f", 0, 0.2681, 0.6124]], "relaxed_in": "r²SCAN+rVV10", "starting_structure": "a calculated one from the Alexandria database"}, "values": {"gap_slope_with_pressure_meV_per_GPa": -53.6, "gap_slope_with_log_volume_eV": 3.04, "least_direct_gap_slope_with_log_volume_eV": 2.84, "hydrostatic_bulk_modulus_GPa": 56.8}, "ground_state": {"method": "r²SCAN+rVV10", "program": "dft", "energy_above_hull_meV_per_atom": 27, "band_gap_eV": 1.33, "magnetic_order": "none"}, "notes_on_the_results": {"notes": ["With 2% less and more volume (steps of 0.02 in ln V), and the shape and atoms relaxed, the pressure changes by +1.18 and −1.09 GPa, which is a bulk modulus of 56.8 GPa. Each 1% of volume changes a by 0.29%, b by 0.34% and c by 0.37%.", "The r²SCAN+rVV10 gap changes by −66 meV when squeezed and by +56 meV when stretched, so dE/d ln V is 3.04 eV and dE/dP is −53.6 meV per GPa.", "The least direct gap changes by −58 meV when squeezed and by +56 meV when stretched, so its dE/d ln V is 2.84 eV and its dE/dP is −50.0 meV per GPa.", "The remaining notes are on the crystal's structure and ground state.", "The crystal lies 27 meV per atom above another structure of this formula, one from the Materials Project in space group Pnma."]}, "run_times": {"this_property": ["r²SCAN+rVV10 relaxation in a fixed cell, 6 runs (14 atoms, 96 k-points): from 13 s (1 step) to 71 s (4 steps) on 16 vCPUs (Intel Xeon), summing to 3.3 min.", "r²SCAN+rVV10 single point with band energies, 3 runs (14 atoms, 24 k-points, bands at 33 k-points): 8 to 13 s each on 16 vCPUs, summing to 31 s.", "Together these used 61 vCPU-minutes."]}}